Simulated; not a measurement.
{"formula": "NH4BPO4F", "space_group": "P2_13", "property": "pair of antisites", "of": {"defect": "F and O on each other's sites", "charge": 0}, "method": {"name": "r²SCAN supercell, relaxed in a fixed cell", "program": "dft", "known_error": "It wasn't checked against measurement; in our tests larger cells changed it by up to 0.52 eV, and may change it by more where the two atoms aren't neighbours or leave their sites."}, "notes": ["Only the neutral defect was calculated, though in a crystal with a gap a charged one may cost less.", "An element's sites are numbered in the order in which the structure lists them.", "The remaining notes are on the crystal's structure and ground state.", "The gap in r²SCAN is typically 20 to 30% too narrow, by our tests."], "values": {"energy_to_exchange_two_nearby_atoms_eV": null}, "structure": {"cell": {"a": 7.619}, "sites": [["N", "4a", 0.1187, 0.1187, 0.1187], ["H", "4a", 0.1959, 0.1959, 0.1959], ["H", "12b", -0.0104, 0.151, 0.1424], ["B", "4a", 0.3828, 0.3828, 0.3828], ["P", "4a", 0.8524, 0.8524, 0.8524], ["O", "4a", 0.7391, 0.7391, 0.7391], ["O", "12b", 0.0475, 0.7949, 0.8643], ["F", "4a", 0.4888, 0.4888, 0.4888]], "relaxed_in": "r²SCAN", "starting_structure": "a measured one from the Crystallography Open Database"}, "ground_state": {"method": "r²SCAN", "program": "dft", "energy_above_hull_meV_per_atom": 0, "magnetic_order": "none"}, "notes_on_the_results": {"notes": ["Its energy isn't settled. Of the 22 atoms over 5.0 Å away, it moves 1 by more than the 0.5 Å that is allowed. The largest such move is H's 0.60 Å, so the supercell may be too small for it, or the crystal unstable. In a supercell of 96 atoms that repeats every 10.8 Å, the calculation gave 1.69 eV for the exchange of F–O2 (2.38 Å). A lone swap's energy in this crystal may be very different, so nothing here counts as a value. A learned potential (PET-OMat) finds the crystal itself ready to distort, which may be its own error, so DFT started from the undistorted crystal. Other minima weren't looked for, and one may be lower."]}, "run_times": {"this_property": ["The learned potential PET-OMat, relaxations of a supercell with an antisite pair (96 atoms, 2 defect positions): 2.9 min on 16 vCPUs (AMD EPYC).", "r²SCAN relaxation in a fixed cell, 3 runs (96 atoms, 2×2×2 k-mesh): from 22 s (15 steps) to 45 s (12 steps) on 16 vCPUs (AMD EPYC), summing to 1.8 min.", "r²SCAN single point, 6 runs (96 atoms): from 10 s (16 k-points) to 27 s (2×2×2 k-mesh, spin-polarised) on 16 vCPUs (AMD EPYC), summing to 1.9 min.", "r²SCAN single point, 2 runs (48 atoms): 11 s (16 k-points) and 13 s (32 k-points) on 4 vCPUs (AMD EPYC).", "Together these used 1.8 vCPU-hours.", "Its runs, timed or not, include those on the perfect crystal."]}}